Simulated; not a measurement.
{"formula": "BaC2S2O6F6", "space_group": "C2/c", "property": "refractive index and optical absorption", "method": {"name": "r²SCAN+rVV10 by independent particles, moved to HSE06's gap, without excitons, local fields, phonons or spin–orbit coupling", "program": "dft", "known_error": "In our tests on 54 crystals with direct gaps over 1.2 eV, it missed the refractive index measured below the gap by 3% on average, while Abbe numbers were about a quarter too high, and absorption near the edge was often only half the measured."}, "notes": ["Local fields would lower the index and the absorption most for light polarised perpendicular to its layers. In our tests on four layered semiconductors, that index less the one within the layers was 0.2 to 0.6 too high, so a large birefringence may be half the real one, and a small one many times too small or of the wrong sign.", "The onsets share the error of HSE06's gap. In our tests on 19 crystals other than halides to which it gave over 6 eV, HSE06 missed the measured gap, mostly an edge of absorption, by 0.65 eV on average, and was usually too narrow.", "Coordinates of k are in the reciprocal axes of the conventional cell.", "The remaining notes are on the crystal's structure and ground state.", "The gap in r²SCAN+rVV10 is typically 20 to 30% too narrow, by our tests."], "caution": "The crystal's structure or ground state is in some doubt; see the notes after the results.", "values": {"refractive_index_at_long_wavelengths": 1.54, "electronic_permittivity": 2.37, "refractive_index_at_589_nm": 1.55, "refractive_index_at_589_nm_by_polarisation": {"at 6° from a": 1.52, "along b": 1.56, "nearly perpendicular to the ab plane": 1.57}, "birefringence_at_long_wavelengths": 0.046, "birefringence_at_589_nm": 0.047, "abbe_number": 81, "onset_of_direct_absorption_at_1_per_μm_eV": 8.62, "onset_above_band_gap_eV": 0.09, "onset_of_direct_absorption_at_10_per_μm_eV": 9.27, "direct_absorption_at_589_nm_per_μm": 0, "efficiency_of_an_ideal_solar_cell_0.5_μm_thick_by_direct_absorption_percent": 0.0}, "structure": {"cell": {"a": 21.574, "b": 4.755, "c": 9.532, "beta": 108.65}, "sites": [["Ba", "4e", 0, 0.0568, 0.25], ["C", "8f", 0.1706, 0.3321, 0.5618], ["S", "8f", 0.0896, 0.4883, 0.5377], ["O", "8f", 0.05, 0.2455, 0.5509], ["O", "8f", 0.0695, 0.4091, 0.885], ["O", "8f", 0.0992, 0.3003, 0.1509], ["F", "8f", 0.1622, 0.1147, 0.4681], ["F", "8f", 0.1976, 0.2405, 0.6994], ["F", "8f", 0.2098, 0.4807, 0.0301]], "relaxed_in": "r²SCAN+rVV10", "starting_structure": "a measured one from the Crystallography Open Database"}, "ground_state": {"method": "r²SCAN+rVV10", "program": "dft", "energy_above_hull_meV_per_atom": 118, "magnetic_order": "none"}, "notes_on_the_results": {"notes": ["Every transition is moved up by 1.25 eV, which makes the least direct gap 8.53 eV, as in HSE06. That is also its band gap.", "The transition across r²SCAN+rVV10's least direct gap, at a point near k = (0, 0.05, 0), is weak: its Kane energy 2|p|²/m is 0.12 eV, as a mean over polarisations. The first transition at that point whose mean Kane energy is 1 eV or more lies 0.93 eV higher.", "Some polarisation reaches 1 per μm at 8.55 eV, and at 8.91 eV all of them do, a spread of 0.37 eV. The first polarisation lies at 42° from c and the last along a, 69° apart.", "Up to 16 eV, the mean ε₂, smoothed, has peaks of 3.2 at 11.7 eV and 2.3 at 14.6 eV.", "The remaining notes are on the crystal's structure and ground state.", "The crystal's relaxation moved far from the starting structure.", "Its volume ends 9% smaller than in the measured structure from which it began. The calculation leaves out thermal and zero-point expansion."]}, "run_times": {"this_property": ["HSE06 single point with band energies (34 atoms, 15 k-points, bands at 6 k-points): 46 s on 16 vCPUs (AMD EPYC).", "r²SCAN+rVV10 single point with independent-particle optics, 2 runs (34 atoms, 36 k-points): 23 s (1 k-point for the optics, 85 empty bands) and 5.3 min (124 empty bands) on 16 vCPUs (AMD EPYC).", "Together these used 1.7 vCPU-hours."]}}